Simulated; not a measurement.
{"formula": "NbGa", "space_group": "Cmcm", "property": "plasma frequency and Fermi velocity", "method": {"name": "r²SCAN", "program": "The DFT code and BoltzTraP2 26.3.1", "known_error": "In our tests on 28 metals, its plasma frequencies missed the measured ones by 13% in the median and were mostly too high, most of all in the magnets Fe and FeSn, at 1.7 and 2.6 times the measured."}, "notes": ["BoltzTraP2 interpolated the bands from 3546 irreducible k-points. The sums over the Fermi surface are at 300 K, without spin–orbit coupling. The plasma frequency is Drude's, unscreened. All electrons are taken to have one mean free path λ, which isn't calculated. Correlations that make electrons heavier are left out."], "structure": {"cell": {"a": 3.546, "b": 9.926, "c": 3.745}, "sites": [["Nb", "4c", 0, 0.1554, 0.25], ["Ga", "4c", 0, 0.421, 0.25]], "relaxed_in": "r²SCAN", "starting_structure": "a calculated one from the Alexandria database"}, "values": {"plasma_frequency_eV": 3.08, "rms_fermi_velocity_1e5_m_per_s": 5.07, "resistivity_times_mean_free_path_1e-16_ohm_m2": 28.2, "lowest_plasma_frequency_eV": 2.68, "highest_plasma_frequency_eV": 3.27, "resistivity_times_mean_free_path_along_best_axis_1e-16_ohm_m2": 25.6, "resistivity_times_mean_free_path_along_worst_axis_1e-16_ohm_m2": 32.0}, "ground_state": {"method": "r²SCAN", "program": "dft", "energy_above_hull_meV_per_atom": 9, "magnetic_order": "none"}, "notes_on_the_results": {"notes": ["The plasma frequency is 3.27 eV along b, 3.26 along c and 2.68 along a, with a root mean square of 3.08. On their own k-mesh, these sums have 0.23 states per eV and atom at the Fermi level.", "The resistivity times λ is 25.6 × 10⁻¹⁶ Ω m² along c, 27.6 along b and 32.0 along a, with a harmonic mean of 28.2."]}, "run_times": {"this_property": ["r²SCAN single point with band energies, 5 runs (4 atoms, 672 k-points): from 8 s (bands at 216 k-points) to 14 s (bands at 320 k-points) on 4 vCPUs (AMD EPYC), summing to 56 s.", "r²SCAN single point with band energies, 2 runs (4 atoms, 672 k-points): 7 s (bands at 1,368 k-points) and 13 s (bands at 3,546 k-points) on 16 vCPUs (AMD EPYC).", "BoltzTraP2, band interpolation and Boltzmann transport, 3 runs (4 atoms, 4 bands): from 5 s (216 irreducible k-points) to 10 s (1,368 irreducible k-points) on 4 vCPUs (AMD EPYC), summing to 20 s.", "BoltzTraP2, band interpolation and Boltzmann transport (4 atoms, 4 bands, 3,546 irreducible k-points): 54 s on 32 vCPUs (AMD EPYC).", "Together these used 39 vCPU-minutes."]}}